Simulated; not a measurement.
{"formula": "La2SiO4Se", "space_group": "Pbcm", "property": "lattice thermal conductivity", "of": {"temperature_K": 600}, "method": {"name": "the phonons' Boltzmann equation with three-phonon, four-phonon and isotope scattering, and wave-like tunnelling between branches, on forces from r²SCAN", "program": "The DFT code, phono3py 4.13 and FourPhonon 1.3, with our own scripts for the force constants", "known_error": "In our test of r²SCAN near 300 K on 44 crystals that are bonded in three dimensions, it lay typically 13% above single crystals' measured values and 50% above polycrystals', and one in ten was off by a factor of 2."}, "notes": ["The crystal is taken as perfectly ordered, and any mixing of its elements on one kind of site, as in a solid solution, would usually lower the conductivity, and greatly if their masses differ widely.", "The conductivity is a mean over directions, for the perfect lattice as it is at 0 K, whether or not that survives to this temperature.", "The force constants were fitted to the forces in 46 randomly displaced supercells, with Born charges found by perturbation theory with r²SCAN.", "The strongest bonds set the cubic forces' share, which says little of a loosely held atom.", "The carriers' medians are weighted by the heat that each mode carries, and that of the free path needn't be the product of the other two. These medians follow whichever modes still carry the heat, so more scattering can raise them.", "Branches are counted from the lowest at each wavevector.", "The phonons' mesh has 245 wavevectors, and a listed mode's share of the heat is that of all its equivalent wavevectors together. The modes nearest Γ also stand for the longer waves that the mesh misses, so their shares, and those of the lowest frequencies, depend on the mesh.", "Tunnelling between branches is in the conductivity, and is left out of the shares of the heat and of the medians.", "The grains' walls are taken to scatter every phonon. The values by axis within one grain have the bulk crystal's tunnelling.", "An element's sites are numbered in the order in which the structure lists them.", "Wavevectors q are in the reciprocal axes of the conventional cell.", "The remaining notes are on the crystal's structure and ground state.", "The gap in r²SCAN is typically 20 to 30% too narrow, by our tests."], "values": {"conductivity_W_per_m_K": 1.3, "conductivity_by_axis_W_per_m_K": {"a": 1.1, "b": 1.5, "c": 1.3}, "isotopically_pure_conductivity_W_per_m_K": 1.3, "conductivity_in_100_nm_grains_W_per_m_K": 1.2, "conductivity_by_axis_within_one_100_nm_grain_W_per_m_K": {"a": 1.1, "b": 1.3, "c": 1.1}, "frequency_below_which_heat_is_carried_in_100_nm_grains_cm-1": {"50%": 75, "90%": 449}, "percent_of_heat_by_the_lowest_three_branches_in_100_nm_grains": 36, "lattice_thermal_diffusivity_mm2_per_s": 0.55, "isochoric_heat_capacity_MJ_per_m3_K": 2.34, "heat_carriers": {"median_free_path_nm": 2.9, "median_speed_km_per_s": 1.9, "median_lifetime_ps": 1.9, "percent_of_heat_capacity_that_carries_half_the_heat": 2.1}, "frequency_below_which_heat_is_carried_cm-1": {"50%": 58, "90%": 438}, "percent_of_heat_by_frequency_cm-1": {"0 to 100": 63, "100 to 200": 17, "200 to 300": 6, "300 to 400": 3, "400 to 500": 5, "500 to 600": 4, "over 600": 3}, "percent_of_heat_by_branch": {"1": 15, "2": 19, "3": 10, "4": 5, "5": 3, "6": 1, "7 to 96": 47}, "modes_that_carry_the_most_heat": [{"branch": 3, "at": "q = (0, 0, 1/5)", "equivalent_wavevectors": 2, "frequency_cm-1": 32, "speed_km_per_s": 4.8, "lifetime_ps": 14, "percent_of_heat": 3.6}, {"branch": 2, "at": "q = (0, 0, 1/5)", "equivalent_wavevectors": 2, "frequency_cm-1": 18, "speed_km_per_s": 2.9, "lifetime_ps": 35, "percent_of_heat": 3.2}, {"branch": 3, "at": "q = (0, 1/7, 0)", "equivalent_wavevectors": 2, "frequency_cm-1": 34, "speed_km_per_s": 5.0, "lifetime_ps": 9.0, "percent_of_heat": 2.8}, {"branch": 2, "at": "q = (0, 1/7, 0)", "equivalent_wavevectors": 2, "frequency_cm-1": 18, "speed_km_per_s": 2.7, "lifetime_ps": 31, "percent_of_heat": 2.7}, {"branch": 4, "at": "q = (1/7, 0, 0)", "equivalent_wavevectors": 2, "frequency_cm-1": 42, "speed_km_per_s": 4.8, "lifetime_ps": 4.7, "percent_of_heat": 1.7}, {"branch": 1, "at": "q = (0, 0, 1/5)", "equivalent_wavevectors": 2, "frequency_cm-1": 16, "speed_km_per_s": 2.7, "lifetime_ps": 20, "percent_of_heat": 1.6}, {"branch": 2, "at": "q = (1/7, 1/7, 0)", "equivalent_wavevectors": 4, "frequency_cm-1": 29, "speed_km_per_s": 2.7, "lifetime_ps": 9.3, "percent_of_heat": 1.6}, {"branch": 1, "at": "q = (1/7, 1/7, 1/5)", "equivalent_wavevectors": 8, "frequency_cm-1": 32, "speed_km_per_s": 2.6, "lifetime_ps": 5.9, "percent_of_heat": 1.6}], "heat_capacity_weighted_anharmonic_linewidth_percent_of_frequency": 3.8, "cubic_forces_at_classical_thermal_displacements_percent_of_harmonic": 21, "four_phonon_percent_of_heat_carrying_phonons_scattering": 12, "tunnelling_percent_of_conductivity": 28}, "structure": {"cell": {"a": 6.303, "b": 7.346, "c": 11.221}, "sites": [["La", "4c", 0.1067, 0.25, 0], ["La", "4d", 0.3754, 0.5381, 0.25], ["Si", "4c", 0.6114, 0.25, 0], ["O", "8e", 0.2341, 0.5789, 0.0325], ["O", "8e", 0.4529, 0.2313, 0.6154], ["Se", "4d", 0.0803, 0.8989, 0.25]], "relaxed_in": "r²SCAN", "starting_structure": "a calculated one from the Materials Project"}, "ground_state": {"method": "r²SCAN", "program": "dft", "energy_above_hull_meV_per_atom": 0, "magnetic_order": "none"}, "notes_on_the_results": {"notes": ["The conductivity would be 11% higher without four-phonon scattering, and unchanged in the relaxation-time approximation.", "Our own correction for the longest sound waves, which phono3py's mesh samples poorly, gives 9% of the conductivity.", "Tunnelling isn't calculated again for the mean values without four-phonon scattering, with one isotope of each element and in grains, but is held at 0.36 W/(m K).", "By the fitted force constants, the lowest optical mode at Γ is 38 cm⁻¹, with 83% of its kinetic energy on La (82% on La1); and the lowest mode of the waves that double the cell, at q = (1/2, 0, 0), is 27 cm⁻¹, with 92% of its kinetic energy on La (65% on La1 and 27% on La2). Under 40 cm⁻¹ the fit can be off by tens of cm⁻¹, and can hide a weak instability.", "A separate calculation of its harmonic spectrum, by frozen waves, found no imaginary mode at its own wavevectors."]}, "run_times": {"this_property": ["Drawing of randomly displaced supercells: 3 s on 4 vCPUs (AMD EPYC).", "r²SCAN single point, 50 runs: from 10 s (96 atoms, 2 k-points) to 1.8 min (160 atoms, 6 k-points) on 16 vCPUs (AMD EPYC), summing to 31 min.", "r²SCAN DFPT permittivity and Born charges with their ground state (32 atoms, 36 k-points, further k-points of its own for the field's response): 73 s on 16 vCPUs (AMD EPYC).", "phono3py and FourPhonon, phonon Boltzmann transport with three-phonon scattering and randomly sampled four-phonon processes, after a fit of force constants to given forces (32 atoms, 245 three-phonon q-points): 8.1 min on 16 vCPUs (AMD EPYC).", "Together these used 11 vCPU-hours."]}}